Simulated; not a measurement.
{"formula": "CaGeO3", "space_group": "I4_1/a", "property": "point defect", "of": {"defect": "Cr on Ge's site", "site": ["Ge", "4a", 0, 0.25, 0.125]}, "method": {"name": "HSE06 supercell at one k-point, with the atoms held where r²SCAN left them after a search in PBEsol, and corrected for its size", "program": "VASP 6.6.1, with our DFT code for the band gap and the permittivities, and pydefect 0.10.1 for the correction", "known_error": "Twelve levels of V to Ni in five semiconductors, none an oxide or halide, lay 0.2 eV too near the valence band on average and up to 0.75."}, "notes": ["Only the nearest neighbours are listed, so longer bonds may be left out.", "The remaining notes are on the crystal's structure and ground state.", "The measured crystal that matches it was made under high pressure, and may be only metastable at normal pressure.", "The gap in r²SCAN is typically 20 to 30% too narrow, by our tests."], "caution": "Some of these results are doubtful; see the notes after them.", "structure": {"origin_choice": 2, "cell": {"a": 12.519, "c": 12.363}, "sites": [["Ca", "8c", 0, 0, 0], ["Ca", "8e", 0, 0.25, 0.373], ["Ca", "16f", 0.1244, 0.0034, 0.2473], ["Ge", "4a", 0, 0.25, 0.125], ["Ge", "4b", 0, 0.25, 0.625], ["Ge", "8d", 0, 0, 0.5], ["Ge", "16f", 0.1266, 0.0148, 0.7429], ["O", "16f", 0.0305, 0.0666, 0.8292], ["O", "16f", 0.0406, 0.1468, 0.5346], ["O", "16f", 0.0423, 0.4569, 0.3606], ["O", "16f", 0.0677, 0.3332, 0.0331], ["O", "16f", 0.1391, 0.4739, 0.5563], ["O", "16f", 0.1717, 0.0384, 0.0503]], "relaxed_in": "r²SCAN", "starting_structure": "a measured one from the Crystallography Open Database"}, "values": {"host_band_gap_eV": 4.58, "stable_charges": [2, 1, 0], "further_charges_may_be_stable": true, "transition_levels": [{"charges": "+2/+1", "above_valence_band_eV": 1.31, "below_conduction_band_eV": 3.27}, {"charges": "+1/0", "above_valence_band_eV": 2.53, "below_conduction_band_eV": 2.04}]}, "ground_state": {"method": "r²SCAN", "program": "our DFT code", "energy_above_hull_meV_per_atom": 0, "magnetic_order": "none"}, "notes_on_the_results": {"notes": ["Charges from +2 to 0 were calculated, in a supercell of 80 atoms whose images lie 10.8 Å apart. There, at one mean-value k-point, away from Γ, VASP relaxed 15 defect structures with PBEsol, and then, with r²SCAN, the best at each charge that the defect held. A relaxation stops, often at its first step in the second functional, once it is predicted to gain under 4 meV more in the first or 8 meV in the second, and that gain is counted. One that runs out of steps may have up to 50 meV left. The size correction (after Kumagai and Oba) uses a static permittivity of 10.0 to 10.4 by axis. Of three sites it is on the one that is lowest at a charge of +2, by 1.21 and 2.94 eV in PBEsol. Its other charges were started only there, and on another site its levels may differ. Of the four sites that Ge has, only three were calculated.", "VASP then ran HSE06 on three of the defect's structures and on the perfect cell, with the atoms held. Those are the states that were stable in r²SCAN or might become so, with any other spin that lay lowest in PBEsol but that neither of the two could hold, and the hybrid hasn't tested any other charge. The valence-band top is the perfect cell's highest level, moved by r²SCAN's step from its k-point to the true top, and the gap of 4.6 eV is HSE06's by our DFT code.", "As the Fermi level rises through the gap, the defect's charge goes from +2 to +1, then 0. (+2/+1) lies 1.31 eV above the valence-band top and 3.27 eV below the conduction-band bottom. (+1/0) lies 2.53 eV above the valence-band top and 2.04 eV below the conduction-band bottom. No negative state was found to be stable in the gap.", "Counting from the valence-band top, the study from r²SCAN's energies, in the same gap, has (+2/+1) at 1.81 eV; (+1/0) at 2.93 eV.", "At a charge of +2, it has 4 O at 1.65 Å, where Ge had 4 O at 1.76 Å. At a charge of +1, with one unpaired electron and 96% of the atoms' spin on one Cr, it has 4 O at 1.70 Å, where Ge had 4 O at 1.76 Å. At a charge of 0, with two unpaired electrons and 95% of the atoms' spin on one Cr, it has 4 O at 1.77 Å, where Ge had 4 O at 1.76 Å.", "At a charge of +2, HSE06 leaves a force of 0.8 eV/Å, net of any in the perfect cell, on an atom, so that state might gain up to some tenths of an eV by relaxing.", "Where Cr has a partly filled d or f shell, its levels are less sure, since its structures and spins come from semilocal functionals, and a hybrid too can misplace such a shell. No run was made at a negative charge, since the search stops where PBEsol shows no level of the defect's own for more electrons, so such a state isn't ruled out.", "HSE06 often makes so wide a gap too narrow, by a few tenths of an eV or, in the widest, by over 2 eV, so levels may lie further from one edge or both than is given, and one just inside the true gap may be missed."]}, "run_times": {"this_property": ["Our DFT code, r²SCAN single point (80 atoms, 16 k-points): 16 s on 16 vCPUs (AMD EPYC).", "Our DFT code, HSE06 single point (80 atoms, 4 k-points): 3.2 min on 32 vCPUs (AMD EPYC).", "Our DFT code, r²SCAN single point with band energies (80 atoms, 3×3×3 k-mesh, bands at 4 k-points): 24 s on 16 vCPUs (AMD EPYC).", "Our DFT code, r²SCAN DFPT Γ-point phonons, permittivity and Born charges with their ground state (80 atoms, 16 k-points, further k-points of its own for the field's response): 5.7 min on 16 vCPUs (AMD EPYC).", "pydefect, finite-size charge corrections, 13 runs: 2 to 3 s each on 4 vCPUs, summing to 30 s.", "Its runs, timed or not, include those on the perfect crystal, and the semilocal search for the defect's structures."]}}